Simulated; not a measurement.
{"formula": "MgNiF4", "space_group": "I4_1md", "property": "infrared spectrum", "method": {"name": "r²SCAN+U (U = 2.4 eV on Ni), from the harmonic vibrations at Γ and the Born charges, with those charges from Berry phases, and with the electronic permittivity in HSE06", "program": "dft", "known_error": "In our tests of r²SCAN on 200 measured infrared and Raman lines of 41 crystals, half of the frequencies were within 1.6% and nine in ten within 7%, soft ones worst, but no intensity was compared with a measurement; none of those tests was on a magnet."}, "notes": ["In our tests HSE06's electronic permittivity was 5% below the measured one in MnO, and 7 to 25% below PBEsol+U's in four oxides.", "By symmetry, the optical modes are 6B1 + 2B2, seen in Raman spectra alone; 5A1 + 9E, seen in both Raman and infrared spectra; and 2A2, seen in neither.", "Only a few kinds of bond are examined in naming a mode's motion, so it may also stretch others.", "The lines are at their harmonic, transverse frequencies. Stability away from Γ wasn't calculated. Intensities are areas, averaged over directions and for a mole of the formula as it's written. A relative one has the largest as 100, and is null where symmetry forbids the line. Brackets give the direction of the field that is absorbed. Only the main shares of the kinetic energy are given.", "The remaining notes are on the crystal's structure and ground state.", "In our tests on five chlorides and bromides, the gap in r²SCAN with a U was up to 1.5 eV too narrow. We have tested no fluoride, whose gap may be several eV too narrow.", "r²SCAN+U can choose the wrong magnetic order, or give one to a crystal that really has none."], "structure": {"cell": {"a": 6.57, "c": 6.117}, "sites": [["Mg", "4a", 0, 0, 0], ["Ni", "4a", 0, 0, 0.4972], ["F", "8b", 0, 0.196, 0.7504], ["F", "8b", 0, 0.1982, 0.2456]], "relaxed_in": "r²SCAN+U (U = 2.4 eV on Ni)", "starting_structure": "a calculated one from the Alexandria database"}, "values": {"infrared_active_lines": 14, "strongest_line_cm-1": 457, "its_intensity_km_per_mol": 617, "total_intensity_km_per_mol": 1458, "highest_polar_longitudinal_frequency_cm-1": 590, "lines": [{"frequency_cm-1": 73, "symmetry": "B2", "relative_intensity": null, "raman_active": true, "kinetic_energy": "F 100%"}, {"frequency_cm-1": 114, "symmetry": "E (⊥ c)", "relative_intensity": 0, "raman_active": true, "kinetic_energy": "F 68%, Ni 21%"}, {"frequency_cm-1": 174, "symmetry": "B1", "relative_intensity": null, "raman_active": true, "kinetic_energy": "Ni 57%, F 28%"}, {"frequency_cm-1": 190, "symmetry": "A2", "relative_intensity": null, "raman_active": false, "kinetic_energy": "F 100%"}, {"frequency_cm-1": 190, "symmetry": "B2", "relative_intensity": null, "raman_active": true, "kinetic_energy": "F 100%"}, {"frequency_cm-1": 223, "symmetry": "E (⊥ c)", "relative_intensity": 10, "raman_active": true, "kinetic_energy": "F 46%, Ni 46%"}, {"frequency_cm-1": 229, "symmetry": "E (⊥ c)", "relative_intensity": 16, "raman_active": true, "kinetic_energy": "F 52%, Ni 40%"}, {"frequency_cm-1": 259, "symmetry": "E (⊥ c)", "relative_intensity": 12, "raman_active": true, "kinetic_energy": "F 52%, Mg 38%"}, {"frequency_cm-1": 279, "symmetry": "A2", "relative_intensity": null, "raman_active": false, "kinetic_energy": "F 100%"}, {"frequency_cm-1": 303, "symmetry": "E (⊥ c)", "relative_intensity": 0, "raman_active": true, "kinetic_energy": "F 99%"}, {"frequency_cm-1": 312, "symmetry": "A1 (∥ c)", "relative_intensity": 1, "raman_active": true, "kinetic_energy": "F 61%, Ni 27%"}, {"frequency_cm-1": 321, "symmetry": "B1", "relative_intensity": null, "raman_active": true, "kinetic_energy": "F 74%, Mg 17%"}, {"frequency_cm-1": 362, "symmetry": "E (⊥ c)", "relative_intensity": 7, "raman_active": true, "kinetic_energy": "Mg 48%, Ni 26%, F 25%"}, {"frequency_cm-1": 366, "symmetry": "A1 (∥ c)", "relative_intensity": 32, "raman_active": true, "kinetic_energy": "F 66%, Ni 34%", "motion": "stretches Ni–F"}, {"frequency_cm-1": 377, "symmetry": "B1", "relative_intensity": null, "raman_active": true, "kinetic_energy": "F 61%, Ni 31%", "motion": "stretches Ni–F"}, {"frequency_cm-1": 389, "symmetry": "E (⊥ c)", "relative_intensity": 4, "raman_active": true, "kinetic_energy": "F 79%", "motion": "stretches Ni–F and Mg–F"}, {"frequency_cm-1": 411, "symmetry": "A1 (∥ c)", "relative_intensity": 13, "raman_active": true, "kinetic_energy": "F 84%, Mg 16%", "motion": "stretches Ni–F and Mg–F"}, {"frequency_cm-1": 417, "symmetry": "A1 (∥ c)", "relative_intensity": 36, "raman_active": true, "kinetic_energy": "F 59%, Mg 41%", "motion": "stretches Mg–F"}, {"frequency_cm-1": 422, "symmetry": "B1", "relative_intensity": null, "raman_active": true, "kinetic_energy": "F 56%, Mg 43%", "motion": "stretches Mg–F"}, {"frequency_cm-1": 423, "symmetry": "E (⊥ c)", "relative_intensity": 3, "raman_active": true, "kinetic_energy": "F 61%, Mg 31%", "motion": "stretches Ni–F and Mg–F"}, {"frequency_cm-1": 457, "symmetry": "E (⊥ c)", "relative_intensity": 100, "raman_active": true, "kinetic_energy": "F 69%, Mg 26%", "motion": "stretches Mg–F"}, {"frequency_cm-1": 499, "symmetry": "B1", "relative_intensity": null, "raman_active": true, "kinetic_energy": "F 82%, Mg 16%", "motion": "stretches Mg–F"}, {"frequency_cm-1": 504, "symmetry": "A1 (∥ c)", "relative_intensity": 2, "raman_active": true, "kinetic_energy": "F 82%, Mg 15%", "motion": "stretches Mg–F and Ni–F"}, {"frequency_cm-1": 534, "symmetry": "B1", "relative_intensity": null, "raman_active": true, "kinetic_energy": "F 98%", "motion": "stretches Ni–F"}]}, "ground_state": {"method": "r²SCAN+U", "program": "dft", "energy_above_hull_meV_per_atom": 1, "magnetic_order": "antiferromagnetic"}, "notes_on_the_results": {"notes": ["The Born charges, as means over directions and each element's atoms, are 2.08 for Mg, 2.08 for Ni and −1.04 for F. A line's dipole needn't follow from the mean Born charges, since their principal values run from −1.50 to −0.66 for F."]}, "run_times": {"this_property": ["r²SCAN+U finite-difference Γ-point phonons with their ground state (12 atoms, 4×4×4 k-mesh, spin-polarised): 97 s on 16 vCPUs (AMD EPYC).", "r²SCAN+U single point with Berry-phase polarisation, 15 runs (12 atoms, 4×4×4 k-mesh, spin-polarised): 9 to 25 s each on 4 vCPUs, summing to 4.5 min.", "HSE06 single point (12 atoms, 3×3×3 k-mesh, spin-polarised): 18 s on 16 vCPUs (AMD EPYC).", "HSE06 DFPT permittivity and Born charges with their ground state (12 atoms, 3×3×3 k-mesh, further k-points of its own for the field's response, spin-polarised): 1.7 min on 16 vCPUs (AMD EPYC).", "Together these used 77 vCPU-minutes."]}}